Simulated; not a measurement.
{"formula": "WS2", "space_group": "P-6m2", "property": "point defect", "of": {"defect": "W on S's site", "site": ["S", "2h", "1/3", "2/3", 0.0809]}, "method": {"name": "HSE06 supercell at one k-point, with the atoms held where r²SCAN+rVV10 left them after a search in PBEsol, and corrected for its size", "program": "VASP 6.6.1, with our DFT code for the band gap and the permittivities, and pydefect 0.10.1 for the correction"}, "notes": ["Charges from +2 to −2 were calculated, in a supercell of 81 atoms whose images lie 9.5 Å apart. There, at one mean-value k-point, away from Γ, VASP relaxed 22 defect structures with PBEsol, and then, with r²SCAN+rVV10, the best at each charge that the defect held. A relaxation stops, often at its first step in the second functional, once it is predicted to gain under 4 meV more in the first or 8 meV in the second, and that gain is counted. One that runs out of steps may have up to 50 meV left. The size correction (after Kumagai and Oba) uses a static permittivity of 4.8 to 12.9 by axis. Of three sites it is on the one that is lowest at a charge of 0, by 0.59 and 0.78 eV in PBEsol. Its other charges were started only there, and on another site its levels may differ.", "Where W has a partly filled d or f shell, its levels are less sure, since its structures and spins come from semilocal functionals, and a hybrid too can misplace such a shell.", "Each charge's spin was chosen at a k-point that splits degenerate levels, and in PBEsol unless another came close there, so a higher one may be the true one. An electron that might trap itself beside it wasn't sought. Only the nearest neighbours are listed, so longer bonds may be left out.", "The remaining notes are on the crystal's structure and ground state.", "The gap in r²SCAN+rVV10 is typically 20 to 30% too narrow, by our tests."], "caution": "Some of these results are doubtful; see the notes after them.", "values": {"host_band_gap_eV": 1.68, "stable_charges": [1, 0], "further_charges_may_be_stable": true, "transition_levels": [{"charges": "+1/0", "above_valence_band_eV": 0.79, "below_conduction_band_eV": 0.9}]}, "structure": {"cell": {"a": 3.169, "c": 19.319}, "sites": [["W", "1a", 0, 0, 0], ["W", "2h", "1/3", "2/3", 0.3233], ["S", "2g", 0, 0, 0.2424], ["S", "2g", 0, 0, 0.4042], ["S", "2h", "1/3", "2/3", 0.0809]], "relaxed_in": "r²SCAN+rVV10", "starting_structure": "a calculated one from the Alexandria database"}, "ground_state": {"method": "r²SCAN+rVV10", "program": "our DFT code", "energy_above_hull_meV_per_atom": 8, "magnetic_order": "none"}, "notes_on_the_results": {"notes": ["VASP then ran HSE06 on four of the defect's structures and on the perfect cell, with the atoms held. Those are the states that were stable in r²SCAN or might become so, with any other spin that lay lowest in PBEsol but that neither of the two could hold, and the hybrid hasn't tested any other charge. The valence-band top is the perfect cell's highest level, moved by r²SCAN's step from its k-point to the true top, and the gap of 1.7 eV is HSE06's by our DFT code. These values leave out spin–orbit coupling, which narrows the ground state's gap by 0.07 eV.", "As the Fermi level rises through the gap, the defect's charge seems to go from +1 to 0. (+1/0) lies 0.79 eV above the valence-band top and 0.90 eV below the conduction-band bottom. No negative state was found to be stable in the gap (though the crossing (0/−1) lies only 0.19 eV inside the conduction band).", "Counting from the valence-band top, the study from r²SCAN+rVV10's energies, in the same gap, has (+2/+1) at 0.04 eV; (+1/0) at 0.80 eV.", "At a charge of 0, with two unpaired electrons and 69% of the atoms' spin on one W, it has 3 W at 2.51 to 2.89 Å and 3 S at 2.61 to 2.72 Å, where S had 3 W at 2.41 Å, and lies 0.8 Å off the site. At a charge of +1, with one unpaired electron and 71% of the atoms' spin on one W, it has 3 W at 2.51 to 2.95 Å and 3 S at 2.56 to 2.66 Å, where S had 3 W at 2.41 Å, and lies 0.9 Å off the site.", "The study in r²SCAN has these doubts, which the hybrid hasn't tested. A separate search, for the crystal's doping limits, found this defect lower, with a formation energy at the valence-band top of 6.54 eV at a charge of −1, though perhaps on another site. So a stable charge or a level may be missing or wrong here.", "The remaining notes are on the crystal's structure and ground state.", "The crystal lies 8 meV per atom above another structure of this formula, a measured one (COD 9012191) in space group P6_3/mmc."], "on_the_method": {"known_error": "This sort of defect wasn't checked systematically, but donors' levels deeper than 0.1 eV were 0.3 eV from measured ones on average, and anion vacancies' 0.5 eV."}}, "run_times": {"this_property": ["Our DFT code, r²SCAN single point, 2 runs (9 atoms): 6 s (98 k-points) and 12 s (288 k-points) on 4 vCPUs (AMD EPYC).", "Our DFT code, r²SCAN single point with band energies, 3 runs (9 atoms, 98 k-points): from 6 s (bands at 8 k-points) to 14 s (bands at 67 k-points) on 4 vCPUs (AMD EPYC), summing to 29 s.", "Our DFT code, HSE06 single point with band energies (9 atoms, 162 k-points, bands at 2 k-points): 59 s on 16 vCPUs (Intel Xeon).", "Our DFT code, r²SCAN single point with band energies (9 atoms, 162 k-points, bands at 4 k-points): 9 s on 4 vCPUs (Intel Xeon).", "Our DFT code, r²SCAN DFPT Γ-point phonons, permittivity and Born charges with their ground state (9 atoms, 162 k-points, further k-points of its own for the field's response): 32 s on 16 vCPUs (Intel Xeon).", "pydefect, finite-size charge corrections, 23 runs: 2 to 3 s each on 4 vCPUs, summing to 56 s.", "Its runs, timed or not, include those on the perfect crystal, and the semilocal search for the defect's structures."]}}